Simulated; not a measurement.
{"formula": "PbSe2", "space_group": "Pa-3", "property": "point defect", "of": {"defect": "Pb vacancy"}, "method": {"name": "r²SCAN+rVV10 supercell at one k-point, searched from several starting structures in PBEsol, corrected for its size, and set against HSE06's band edges", "program": "VASP 6.6.1, with our DFT code for the band edges and the permittivity, and pydefect 0.10.1 for the correction"}, "notes": ["Charges from +2 to −4 were calculated, in a supercell of 48 atoms whose images lie 12.4 Å apart. There, at one mean-value k-point, away from Γ, VASP relaxed 28 defect structures with PBEsol, and then, with r²SCAN+rVV10, the best at each charge that the defect held. A relaxation stops, often at its first step in the second functional, once it is predicted to gain under 4 meV more in the first or 8 meV in the second, and that gain is counted. One that runs out of steps may have up to 50 meV left. The size correction (after Kumagai and Oba) uses a static permittivity of 24.", "The remaining notes are on the crystal's structure and ground state.", "The ground state's two gaps alone don't show whether spin–orbit coupling has inverted the bands.", "Without spin–orbit coupling, the gap in r²SCAN+rVV10 of a compound of Pb, Bi or Po can be far wider than the real one, as it is in PbTe and Bi₂Te₃.", "With spin–orbit coupling a gap in r²SCAN+rVV10 is usually too narrow, unless the bands are inverted, so it needn't be nearer the real one than the gap without."], "caution": "Some of these results are doubtful; see the notes after them.", "structure": {"cell": {"a": 7.179}, "sites": [["Pb", "4a", 0, 0, 0], ["Se", "8c", 0.4048, 0.4048, 0.4048]], "relaxed_in": "r²SCAN+rVV10", "starting_structure": "a calculated one from the Open Quantum Materials Database"}, "values": {"host_band_gap_eV": 0.92, "stable_charges": [-1, -2, -4], "further_charges_may_be_stable": true, "transition_levels": [{"charges": "-1/-2", "above_valence_band_eV": null, "below_conduction_band_eV": null}, {"charges": "-2/-4", "above_valence_band_eV": 0.32, "below_conduction_band_eV": 0.6}], "formation_energy_with_fermi_level_at_valence_band_top_eV": {"-1": null, "-2": -0.2, "-4": 0.44}, "formation_energy_with_fermi_level_in_mid_gap_eV": -1.4, "growth_for_these_energies": {"favours_the_defect": "most", "chemical_potentials_from_elements_at_0_K_eV": {"Pb": -1.34}, "in_equilibrium_with": ["the phases into which the crystal would decompose, in its place", "elemental Se", "solid PbSe from the Materials Project"]}}, "ground_state": {"method": "r²SCAN+rVV10", "program": "our DFT code", "energy_above_hull_meV_per_atom": 67, "magnetic_order": "none"}, "repeats": [{"of": "the study of a defect", "report": ["Where the record gives no value, any figure that this repeat has for it isn't a value either.", "With r²SCAN+rVV10, our DFT code recomputed the charge states that are stable or nearly so, on VASP's structures, with its own PAW files and elemental energies. The conditions of growth, the permittivity and HSE06's shift of the band edges weren't recomputed. Our DFT code's orbitals weren't examined, so VASP's runs decide which states count, and which of them move with a band edge. VASP's values are in brackets. Counting from the valence-band top, it has (0/−1) not settled (not settled); (−1/−2) not settled (not settled); (−2/−4) unsettled at 0.32 eV (unsettled at 0.32 eV). The defect's formation energy in mid-gap is −1.39 eV (−1.40 eV).", "The repeat doesn't remove any doubt that the notes give."], "run_times": {"this_calculation": ["Our DFT code, r²SCAN+rVV10 single point, 3 runs (1 k-point): from 25 s (47 atoms, charged cell) to 35 s (48 atoms) on 4 vCPUs (AMD EPYC), summing to 90 s.", "pydefect, finite-size charge corrections, 2 runs: 2 to 3 s each on 4 vCPUs (AMD EPYC).", "Our DFT code, r²SCAN+rVV10 single point with band energies, 2 runs (12 atoms, 54 k-points): 12 s (bands at 4 k-points) and 20 s (bands at 26 k-points) on 4 vCPUs (AMD EPYC).", "Together these used 8.5 vCPU-minutes."]}}], "notes_on_the_results": {"notes": ["From another starting structure this defect rearranged the whole cell, so a lower form exists, its energies are upper limits, and its levels may be wrong.", "Its formation energy is below zero at every Fermi level, so either the crystal takes up this defect in bulk, or a competing phase that would limit it isn't listed.", "Aligned by the mean electrostatic potential, HSE06's valence-band top lies 0.11 eV below r²SCAN+rVV10's, and its conduction-band bottom 0.26 eV above r²SCAN+rVV10's, whose gap is 0.54 eV with the supercell's settings. These values leave out spin–orbit coupling, which narrows the ground state's gap by 0.44 eV. Unless it is said below, a deep level stays put while those edges move, so its depth changes by that edge's shift.", "The level (−1/−2) isn't settled: at a charge of −1, its hole might trap itself in so polar a crystal, and no distortion that would trap it was calculated. The level (−2/−4) is where those two charges cross, but the charge −3 may be stable between them, since not every starting structure settled in the search for a distortion that traps its hole. The charge of −2 may not be stable at all, since the state at a charge of −3 may lie lower. It isn't known whether the defect can turn positive.", "At a charge of −4, one Se atom nearby moves 1.0 Å towards the site, and then has 3 Se at 2.56 to 2.83 Å and 1 Pb at 3.02 Å, while 7 other Se atoms move 0.5 to 0.9 Å, and 4 atoms have between them formed 3 Se–Se bonds of 2.73 to 2.83 Å. At a charge of −2, its 6 nearest Se (at first 3.06 Å away) move by 0.1 to 0.4 Å inwards.", "These energies put the crystal 67 meV per atom above its competing phases of other formulas, so it is taken as level with them, which narrows the chemical potentials' range or fixes them.", "At a charge of −2 and −4 at least one starting structure didn't settle, or rearranged the whole cell, and is left out. At the higher charges, the vacancy's holes can bond the anions around it in many ways. So further starting structures brought those anions together, or moved one towards the empty site. The most promising new structures, if any, were also relaxed in r²SCAN+rVV10, and count where it finds them clearly lower. A still lower one isn't ruled out. Not every starting structure settled in the search for a distortion that traps a hole at a charge of −4, so a lower state at a charge of −3 may have been missed.", "These further numbers aren't settled. A state at a charge of −3 isn't counted, since a carrier might trap itself more deeply. If it is counted, then by r²SCAN+rVV10's own states, at 0, −2, −3 and −4, the metastable (−3/−4) lies 0.15 eV above the valence-band top. With a calculated band mass of 0.27 free-electron masses, a hydrogen-like model would bind the hole at a charge of −1 by roughly 0.025 eV.", "Whether a charge more positive than −1 is stable isn't known, since that turns on an energy that this method can't give.", "These numbers aren't settled, and are only for information. With the Fermi level at the valence-band top, the formation energy came out at −0.23 eV or less at a charge of 0 and −0.22 eV or less at −1. A bound isn't a run's energy, but that of the next charge with a weakly bound carrier added.", "No growth is in equilibrium with so unstable a crystal. Its own atoms' chemical potentials are on average 0.07 eV higher than those that are used, and one element's may be many times that, which would shift the formation energies, but not the levels.", "The size correction reaches 1.8 eV, so the energy at a charge of −4 is less sure. Only the nearest neighbours are listed, so longer bonds may be left out.", "The remaining notes are on the crystal's structure and ground state.", "Another structure of this formula, one from the Materials Project in space group I4/mcm, lies 37 meV per atom below the crystal."], "on_the_method": {"known_error": "This sort of defect wasn't checked systematically, but donors' levels deeper than 0.1 eV were 0.4 eV from measured ones on average, and anion vacancies' 0.6 eV; formation energies were 0.5 eV off for Schottky and Frenkel pairs, nearly all in halides, and a like calculation of neutral oxygen vacancies was 0.8 eV off."}}, "run_times": {"this_property": ["Our DFT code, r²SCAN single point, 2 runs (12 atoms): 8 s (32 k-points) and 10 s (108 k-points) on 4 vCPUs (AMD EPYC).", "Our DFT code, r²SCAN single point with band energies, 3 runs (12 atoms, 54 k-points): from 10 s (bands at 7 k-points) to 17 s (bands at 36 k-points) on 4 vCPUs (AMD EPYC), summing to 40 s.", "Our DFT code, HSE06 single point with band energies (12 atoms, 54 k-points, bands at 2 k-points): 82 s on 16 vCPUs (AMD EPYC).", "Our DFT code, r²SCAN single point with band energies (12 atoms, 54 k-points, bands at 4 k-points): 8 s on 4 vCPUs (AMD EPYC).", "Our DFT code, r²SCAN DFPT Γ-point phonons, permittivity and Born charges with their ground state (12 atoms, 54 k-points, 6×6×6 k-mesh for the density and further k-points of its own for the field's response): 64 s on 16 vCPUs (AMD EPYC).", "pydefect, finite-size charge corrections, 26 runs: 2 to 4 s each on 4 vCPUs (AMD EPYC), summing to 67 s.", "Its runs, timed or not, include those on the perfect crystal, and any on an element, but not those behind its hull of competing phases."]}}